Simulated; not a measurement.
{"formula": "Cu2BeGeTe4", "space_group": "I-4", "property": "Seebeck coefficient against doping and temperature", "of": {"carriers": "electrons"}, "method": {"name": "Boltzmann equation at a constant relaxation time, on HSE06's bands with spin–orbit coupling, as our own script fitted them to its levels and r²SCAN's", "program": "The DFT code and BoltzTraP2 26.3.1", "known_error": "In our tests on five undoped semimetals at 300 K, it had the wrong sign in two, and missed the measured coefficients by 8 to 79 μV/K, while it gave another, Fe₂VAl, a false gap of about 1 eV. In later tests with the DFT code on ScAs and WSi₂, whose bands overlap by over 1 eV, it had the right signs, and missed their small coefficients by up to 7 μV/K. In our tests on 16 doped crystals with gaps under 1 eV in r²SCAN, it missed 66 measured coefficients by 20 μV/K in the median, and nine in ten by under 70."}, "notes": ["BoltzTraP2 interpolated the bands from 291 k-points that symmetry leaves distinct, and misses further points near the edges by about 2 meV.", "The undoped values hang on the gap, and the coefficient above all on the assumption that electrons and holes have the same relaxation time. At 300 K they hold only for a perfect crystal, since a real one's defects can outnumber so few carriers.", "Each mass is that of one parabolic band with as many electrons and the same conductivity or Seebeck coefficient. Those are of the electrons alone, and count the undoped crystal's own among them.", "The values without an axis are for grains of all orientations side by side.", "While one sign of carrier conducts, the coefficient depends on how the relaxation time changes with energy, and not on its length. The second set of values has scattering in proportion to the density of states, which in doped crystals missed measurements by more, nearly always falling short, and sometimes had the wrong sign.", "Doping only moves the Fermi level in the static crystal's bands, which is crude at 10²¹ per cm³. Phonon drag and polarons are left out, and whether the crystal can be so doped or so heated isn't calculated.", "The remaining notes are on the crystal's structure and ground state.", "r²SCAN+rVV10 puts Cu's and Ag's filled d levels too high, so such a compound's gap is typically 0.6 to 1.1 eV too narrow, and can close.", "With spin–orbit coupling a gap in r²SCAN+rVV10 is usually too narrow, so it needn't be nearer the real one than the gap without."], "structure": {"cell": {"a": 5.898, "c": 11.605}, "sites": [["Cu", "2a", 0, 0, 0], ["Cu", "2c", 0, 0.5, 0.25], ["Be", "2b", 0, 0, 0.5], ["Ge", "2d", 0, 0.5, 0.75], ["Te", "8g", 0.2371, 0.2484, 0.3821]], "relaxed_in": "r²SCAN+rVV10", "starting_structure": "a calculated one, made by putting other elements into a structure from the Materials Project or the Crystallography Open Database and relaxing it with the learned potential PET-OMat"}, "values": {"net_doping_per_cm3": [1e+18, 1e+19, 1e+20, 1e+21], "seebeck_coefficient_microvolt_per_K": {"300 K": [-378, -192, -77, -29], "600 K": [-464, -301, -143, -59], "900 K": [-126, -338, -199, -84]}, "seebeck_coefficient_with_scattering_by_density_of_states_microvolt_per_K": {"300 K": [-318, -130, -20, 26], "600 K": [-386, -213, -57, 25], "900 K": [-133, -249, -100, 13]}, "seebeck_coefficient_by_axis_microvolt_per_K": {"a": {"300 K": [-379, -194, -78, -34], "600 K": [-467, -303, -145, -65], "900 K": [-143, -344, -204, -92]}, "c": {"300 K": [-375, -190, -77, -18], "600 K": [-458, -298, -138, -40], "900 K": [-91, -325, -188, -62]}}, "conductivity_over_relaxation_time_1e18_per_ohm_m_s": {"300 K": [0.11, 1.1, 8.6, 42], "600 K": [0.097, 0.9, 7.6, 39], "900 K": [0.3, 0.77, 6.3, 36]}, "conductivity_over_relaxation_time_by_axis_1e18_per_ohm_m_s": {"a": {"300 K": [0.11, 1.1, 8.8, 46], "600 K": [0.099, 0.93, 7.9, 43], "900 K": [0.3, 0.8, 6.6, 40]}, "c": {"300 K": [0.11, 1.0, 8.0, 34], "600 K": [0.092, 0.85, 7.0, 31], "900 K": [0.28, 0.71, 5.7, 28]}}, "undoped_seebeck_coefficient_microvolt_per_K": {"300 K": -148, "600 K": -79, "900 K": -30}, "undoped_seebeck_coefficient_with_scattering_by_density_of_states_microvolt_per_K": {"300 K": -315, "600 K": -146, "900 K": -63}, "undoped_seebeck_coefficient_by_axis_microvolt_per_K": {"a": {"300 K": -147, "600 K": -93, "900 K": -47}, "c": {"300 K": -148, "600 K": -49, "900 K": 6}}, "undoped_conductivity_over_relaxation_time_1e18_per_ohm_m_s": {"300 K": 6.6e-05, "600 K": 0.028, "900 K": 0.28}, "undoped_conductivity_over_relaxation_time_by_axis_1e18_per_ohm_m_s": {"a": {"300 K": 6.7e-05, "600 K": 0.029, "900 K": 0.29}, "c": {"300 K": 6.3e-05, "600 K": 0.028, "900 K": 0.28}}, "undoped_carriers_of_each_sign_per_cm3": {"300 K": 340000000000000.0, "600 K": 1.7e+17, "900 K": 2.1e+18}, "fermi_level_above_the_conduction_band_bottom_eV": {"300 K": [-0.05, 0.02, 0.15, 0.41], "600 K": [-0.16, -0.04, 0.12, 0.39], "900 K": [-0.24, -0.13, 0.07, 0.36]}, "conductivity_mass_in_electron_masses": {"300 K": [0.25, 0.26, 0.33, 0.68], "600 K": [0.31, 0.31, 0.37, 0.72], "900 K": [0.39, 0.39, 0.45, 0.78]}, "seebeck_mass_in_electron_masses": {"300 K": [0.41, 0.42, 0.58, 0.98], "600 K": [0.5, 0.52, 0.61, 0.99], "900 K": [0.61, 0.62, 0.69, 0.98]}, "highest_power_factor_over_relaxation_time_1e10_W_per_m_K2_s": {"300 K": 5.1, "600 K": 16, "900 K": 28}, "doping_at_that_power_factor_per_cm3": {"300 K": 8e+19, "600 K": 1e+20, "900 K": 3e+20}, "seebeck_coefficient_at_that_power_factor_microvolt_per_K": {"300 K": -85, "600 K": -122, "900 K": -130}, "with_a_coefficient_of_at_least_100_microvolt_per_K": {"highest_power_factor_over_relaxation_time_1e10_W_per_m_K2_s": {"300 K": 5.0}, "doping_at_that_power_factor_per_cm3": {"300 K": 5e+19}, "seebeck_coefficient_at_that_power_factor_microvolt_per_K": {"300 K": -101}}, "gap_of_these_bands_eV": 0.52}, "ground_state": {"method": "r²SCAN+rVV10", "program": "dft", "energy_above_hull_meV_per_atom": 10, "magnetic_order": "none"}, "notes_on_the_results": {"notes": ["The bands are r²SCAN's, corrected by a fit to HSE06's own levels at 39 k-points. Near the edges the fit misses a point that is left out of it by about 5 meV, on average.", "The bands have a gap of 0.52 eV, against a gap of 0.04 eV in r²SCAN with spin–orbit coupling. HSE06 was made self-consistent on a thin k-mesh, which can widen a narrow gap by about 0.05 eV.", "Within 0.3 eV of their bottom, the conduction bands have minima at the zone-boundary point k = (0.5, 0.5, 0) (2 valleys) and at the zone-boundary point k = (0, 0, 1) (one valley, 0.10 eV higher). Here k is in the reciprocal axes of the conventional cell. Valleys with a barrier of under 15 meV between them count as one.", "The undoped crystal's own electrons and holes change the coefficient by 10 μV/K or more up to 10¹⁸ per cm³ at 600 K and up to 10¹⁹ at 900 K, and the second set's often at heavier doping and lower temperature too. Those values hang on the gap, and on giving electrons and holes the same relaxation time.", "The highest power factor is sought among the dopings of 10¹⁷ to 10²¹ per cm³ that give the coefficient the carriers' own sign, and leave the Fermi level within 0.5 eV of the gap. At 300 K its coefficient is under 100 μV/K in size, so the carriers' own conduction of heat would leave a poor thermoelectric."]}, "run_times": {"this_property": ["r²SCAN single point, 2 runs (8 atoms): 9 s (200 k-points) and 14 s (4×4×4 k-mesh) on 4 vCPUs.", "r²SCAN single point with band energies (8 atoms, 128 k-points, bands at 97 k-points): 4 s on one H100 GPU.", "r²SCAN single point with band energies (8 atoms, 128 k-points, bands at 8 k-points): 7 s on 4 vCPUs (AMD EPYC 9R45).", "r²SCAN+SOC single point with band energies, 8 runs (8 atoms, 5×5×5 k-mesh): from 14 s (bands at 4 k-points) to 52 s (bands at 121 k-points) on 16 vCPUs (AMD EPYC), summing to 3.5 min.", "Gaussian-process model of a hybrid's correction to the bands, 3 runs: 2 s each on 4 vCPUs (AMD EPYC), summing to 6 s.", "HSE06+SOC single point with band energies, 2 runs (8 atoms, 16 k-points, light settings): 2.9 min (bands at 15 k-points) and 3.6 min (bands at 19 k-points) on 16 vCPUs (AMD EPYC).", "BoltzTraP2, band interpolation and Boltzmann transport (8 atoms, 8 bands, 291 irreducible k-points): 16 s on 4 vCPUs (AMD EPYC).", "BoltzTraP2, band interpolation and search for valleys (8 atoms, 8 bands, 291 irreducible k-points): 14 s on 4 vCPUs (AMD EPYC).", "Together these used 2.7 vCPU-hours and 4 s of an H100."]}}